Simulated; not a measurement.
{"formula": "Zn2CoTeO6", "space_group": "C2/c", "property": "band gap", "method": {"name": "HSE06, without phonons or spin–orbit coupling, but for the values that name the coupling", "program": "dft", "known_error": "In our tests on 44 magnetic insulators of 3d metals, HSE06 missed the measured gap, mostly an edge of absorption, by 0.7 eV on average, and was usually too wide."}, "notes": ["Whether the gap is direct is judged in the zone of the magnetic cell, which is twice as large as the crystal's primitive cell and folds its bands.", "That is with the moments along c, and is only an estimate, since a magnet's band edges may be other states in the two methods.", "The remaining notes are on the crystal's structure and ground state.", "r²SCAN+U can choose the wrong magnetic order, or give one to a crystal that really has none."], "caution": "The crystal's structure or ground state is in some doubt; see the notes after the results.", "structure": {"cell": {"a": 9.621, "b": 9.029, "c": 5.34, "beta": 97.7}, "sites": [["Zn", "8f", 0.1852, 0.0965, 0.301], ["Co", "4e", 0, 0.413, 0.25], ["Te", "4e", 0, 0.7626, 0.25], ["O", "8f", 0.1041, 0.251, 0.0804], ["O", "8f", 0.1093, 0.4014, 0.6266], ["O", "8f", 0.1265, 0.0939, 0.6408]], "relaxed_in": "r²SCAN+U (U = 2.3 eV on Co)", "starting_structure": "a calculated one from the Alexandria database"}, "values": {"band_gap_eV": 2.31, "gap_type": "direct", "least_direct_gap_eV": 2.31, "band_gap_with_spin_orbit_eV": 2.31, "sizes_of_the_largest_moments_within_atomic_spheres_μB": {"Co": 2.61}}, "ground_state": {"method": "r²SCAN+U", "program": "dft", "energy_above_hull_meV_per_atom": 0, "band_gap_eV": 1.52, "band_gap_with_spin_orbit_eV": 1.52, "magnetic_order": "antiferromagnetic", "kind_of_order_is_decided_in_this_method": false}, "notes_on_the_results": {"notes": ["Spin–orbit coupling doesn't change the gap in r²SCAN+U on this structure, and so is taken not to change HSE06's.", "The remaining notes are on the crystal's structure and ground state.", "The magnetic order is undecided, since the lowest states are too close to rank with confidence."]}, "run_times": {"this_property": ["HSE06 single point with band energies (40 atoms, 16 k-points, bands at 5 k-points, spin-polarised): 1.9 min on 32 vCPUs (Intel Xeon)."]}}